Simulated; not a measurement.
{"formula": "Sr2GdRuO6", "space_group": "I4/m", "property": "dielectric response", "method": {"name": "r²SCAN finite displacements for the vibrations and the Born charges, by forces and Berry phases, and HSE06 perturbation theory for the electronic permittivity, at 0 K, in its magnetic order", "program": "dft", "known_error": "In our tests of this method on magnetic insulators in which HSE06 gave a value, most of them with a U, the electronic permittivity was typically 5% from the measured one (12 crystals, whose mean errors reached 10%), and the static one typically 7% (15, many measured at room temperature, whose mean errors reached 21%), but no tested crystal had a moment on a 4d or 5d metal."}, "notes": ["Perturbation theory here doesn't take r²SCAN with spin, so the electronic permittivity is HSE06's, on the same structure.", "The indices and the reflectance, at normal incidence, hold well below the gap and above the vibrations, and the polarisability is by Clausius and Mossotti's relation. A single permittivity is a mean over directions, and the single index and the reflectance follow from the mean electronic permittivity. The principal indices are listed lowest first, and the birefringence is their spread.", "Tensors have x along a and y in the plane of a and b, and a Born tensor is that of the atom at its site's listed position, with a row for each direction of the field. An element's sites are numbered in the structure's order.", "The listed frequencies are harmonic, at Γ and transverse, with each degenerate set given once, and a negative one is imaginary. Stability away from Γ wasn't calculated.", "The remaining notes are on the crystal's structure and ground state.", "A real form can lie above another if it is made at high pressure or temperature. DFT can also misrank two forms, as r²SCAN puts rutile above anatase, and hcp Co above bcc.", "r²SCAN can choose the wrong magnetic order, or give one to a crystal that really has none."], "caution": "Some of these results are doubtful; see the notes after them.", "values": {"static_permittivity": null, "electronic_permittivity": 4.93, "ionic_permittivity": null, "refractive_index": 2.22, "principal_refractive_indices": [2.217, 2.217, 2.23], "birefringence": 0.013, "reflectance_below_the_gap": 0.144, "electronic_polarisability_Å3_per_formula_unit": 18.9, "static_permittivity_tensor": null, "electronic_permittivity_tensor": [[4.91, 0, 0], [0, 4.91, 0], [0, 0, 4.97]], "born_charges_e": [{"site": "Sr", "mean": 2.51, "tensor": [[2.42, -0.06, 0], [0.06, 2.42, 0], [0, 0, 2.7]]}, {"site": "Gd", "mean": 5.25, "tensor": [[5.14, 0.74, 0], [-0.74, 5.14, 0], [0, 0, 5.48]]}, {"site": "Ru", "mean": 6.4, "tensor": [[6.51, -0.29, 0], [0.29, 6.51, 0], [0, 0, 6.2]]}, {"site": "O1", "mean": -2.74, "tensor": [[-1.61, -0.04, 0], [0.04, -1.61, 0], [0, 0, -5.01]]}, {"site": "O2", "mean": -2.8, "tensor": [[-3.71, -1.64, 0], [-1.51, -2.93, 0], [0, 0, -1.76]]}], "infrared_active_frequencies_cm-1": [105, 146, 181, 207, 251, 349, 350, 523, 554], "permittivity_that_each_adds": null, "other_optical_frequencies_cm-1": [-79, 129, 134, 239, 289, 372, 395, 576, 577, 766], "highest_polar_longitudinal_frequency_cm-1": 754}, "structure": {"cell": {"a": 5.773, "c": 8.365}, "sites": [["Sr", "4d", 0, 0.5, 0.25], ["Gd", "2a", 0, 0, 0], ["Ru", "2b", 0, 0, 0.5], ["O", "4e", 0, 0, 0.2665], ["O", "8h", 0.2095, 0.3278, 0]], "relaxed_in": "r²SCAN", "starting_structure": "a calculated one from the Materials Project"}, "ground_state": {"method": "r²SCAN", "program": "dft", "energy_above_hull_meV_per_atom": 12, "magnetic_order": "antiferromagnetic"}, "notes_on_the_results": {"notes": ["The static permittivity is too unsure to count as a result. A vibration at Γ is imaginary, at 79i cm⁻¹, so in r²SCAN the crystal would distort, unless zero-point motion or heat holds it. The ions' response holds only at a minimum. As calculated, the static permittivity would be 29.2 in the plane of a and b and 21.0 along c, with a mean of 26.5.", "The lowest optical vibration's kinetic energy is 85% O and 15% Sr, and the highest one's 100% O.", "By site, the lowest vibration's kinetic energy is 51% O1, 34% O2 and 15% Sr.", "Where the gap without exact exchange is narrow or closed, as it is here, HSE06's electronic permittivity can be far off.", "The structure's symmetry forbids piezoelectricity.", "For comparison, the crystal was relaxed again and calculated wholly in PBEsol, with a U of 3.5 eV on Ru. Its volume there is 1.8% smaller. Its gap on the k-mesh is then 1.05 eV. That gives a mean electronic permittivity of 6.51 and no firm static one, with the lowest vibration at 82i cm⁻¹. That relaxation, and any run in PBEsol with phonons or Berry phases, count in this record's times, but not in its values.", "The remaining notes are on the crystal's structure and ground state.", "The crystal lies 12 meV per atom above another structure of this formula, one from the Materials Project in space group P2_1/c.", "Without a U, the gap in r²SCAN of a compound with moments on an open d shell can be several times too narrow.", "The ground state leaves out spin–orbit coupling, which is strong on Ru, and can change or remove the moments, and with them the order and any gap."]}, "run_times": {"this_property": ["r²SCAN finite-difference Γ-point phonons with their ground state (20 atoms, 96 k-points, spin-polarised): 8.0 min on 16 vCPUs (Intel Xeon).", "r²SCAN single point with Berry-phase polarisation, 14 runs (20 atoms, 245 k-points, spin-polarised): 19 s to 2.3 min each on 16 vCPUs (Intel Xeon), summing to 16 min.", "HSE06 single point (20 atoms, 36 k-points, spin-polarised): 40 s on 16 vCPUs (Intel Xeon).", "HSE06 DFPT permittivity and Born charges with their ground state (20 atoms, 36 k-points, further k-points of its own for the field's response, spin-polarised): 4.3 min on 32 vCPUs (Intel Xeon).", "PBEsol+U single point, 2 runs (20 atoms, spin-polarised): 15 s (36 k-points) and 31 s (150 k-points) on 4 vCPUs (Intel Xeon).", "PBEsol+U relaxation (20 atoms, 36 k-points, spin-polarised, 5 steps): 9 s on 16 vCPUs (Intel Xeon).", "PBEsol+U single point with band energies, 2 runs (20 atoms, 150 k-points, spin-polarised): 11 s (bands at 12 k-points) and 29 s (bands at 55 k-points) on 16 vCPUs (Intel Xeon).", "PBEsol+U DFPT Γ-point phonons, permittivity and Born charges with their ground state (20 atoms, 96 k-points, further k-points of its own for the field's response, spin-polarised): 3.5 min on 16 vCPUs (Intel Xeon).", "Together these used 10 vCPU-hours."]}}